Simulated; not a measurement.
{"formula": "MgTiIr2", "space_group": "Fm-3m", "property": "Raman spectrum", "method": {"name": "harmonic modes at Γ, from force constants and Raman tensors by perturbation theory in r²SCAN, with Placzek's formula for a powder's areas at 532 nm and 300 K, off resonance", "program": "The DFT code, with our own scripts for the modes, their symmetries and their areas", "known_error": "In our tests on 40 insulators, half of 110 measured Raman lines were met within 1.4%, and nine in ten within 7%."}, "notes": ["The values leave out spin–orbit coupling.", "The remaining notes are on the crystal's structure and ground state.", "In an intermetallic compound, boride, carbide or silicide of a transition metal, the gap in r²SCAN can be too wide as well as too narrow.", "With spin–orbit coupling a gap in r²SCAN is usually too narrow, so it needn't be nearer the real one than the gap without."], "caution": "Some of these results are doubtful; see the notes after them.", "structure": {"cell": {"a": 6.153}, "sites": [["Mg", "4a", 0, 0, 0], ["Ti", "4b", 0.5, 0.5, 0.5], ["Ir", "8c", 0.25, 0.25, 0.25]], "relaxed_in": "r²SCAN", "starting_structure": "a calculated one from the Open Quantum Materials Database"}, "values": {"lines_allowed_by_symmetry": 1, "strongest_line_cm-1": 171, "strongest_line_percent_of_area": null, "strongest_line_efficiency_1e-9_per_cm_per_sr": null, "total_efficiency_1e-9_per_cm_per_sr": null, "lines": [{"frequency_cm-1": 171, "symmetry": "T2g", "area_percent_of_strongest": null, "kinetic_energy_and_motion": "Ir 100%"}], "optical_modes_by_where_symmetry_allows_them": {"Raman": "T2g", "infrared": "2T1u"}, "mean_electronic_permittivity": null}, "ground_state": {"method": "r²SCAN", "program": "dft", "energy_above_hull_meV_per_atom": 0, "magnetic_order": "none"}, "notes_on_the_results": {"notes": ["In r²SCAN the crystal has almost no gap, so any laser would be in resonance.", "In r²SCAN the least direct gap is only 0.18 eV, under our limit of 0.7 eV, below which a response of third order depends strongly on the gap, and may not be converged. So the lines' areas, the permittivity and any longitudinal frequency are unsettled, and nothing that rests on them counts as a value.", "By the unsettled areas, the line of largest area, at 171 cm⁻¹ and of symmetry T2g, has an efficiency of 79748 × 10⁻⁹ per cm and steradian.", "With a least direct gap of only 0.18 eV in r²SCAN, the Raman strengths are rough, and in our test a gap of 1.2 eV gave ZnO the wrong strongest line. They grow fast as a gap narrows, so any error in the gap shows in them, and a laser of 2.33 eV that is near the real gap, or above it, gives other strengths, by resonance.", "A separate calculation of its harmonic spectrum, by frozen waves, found no imaginary mode at its own wavevectors."]}, "run_times": {"this_property": ["r²SCAN DFPT Γ-point phonons with their ground state (4 atoms, 9×9×9 k-mesh): 19 s on 4 vCPUs (Intel Xeon).", "r²SCAN DFPT Raman tensors and χ⁽²⁾ with their ground state (4 atoms, 6×6×6 k-mesh, 22×22×22 k-mesh for the density and further k-points of its own for the field's response): 6.3 min on 16 vCPUs (Intel Xeon).", "Together these used 1.7 vCPU-hours."]}}